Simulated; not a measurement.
{"formula": "SrTe", "space_group": "Fm-3m", "property": "the elastic constants, and the bulk, shear and Young's moduli", "method": {"name": "small strains, starting from the crystal as relaxed in PBE", "program": "our DFT code", "run_in": "PBE", "as_run": ["Our DFT code strained the relaxed crystal, in PBE."], "in_general": "The cell is strained slightly along each independent direction, its atoms are relaxed, and the elastic constants are read from the stresses, in the ground state's own method and magnetic order. The moduli are Hill's means for a dense polycrystal at 0 K. They say how a perfect crystal gives at first, and nothing of when it yields or breaks. Our DFT code, VASP or ABINIT gives the forces and stresses, and our own scripts fit the constants to them. Outside our DFT code they also relax the atoms, and they correct VASP's stress for its cutoff."}, "notes": ["Our DFT code strained the relaxed crystal, in PBE."], "structure": {"cell": {"a": 6.718}, "sites": [["Sr", "4a", 0, 0, 0], ["Te", "4b", 0.5, 0.5, 0.5]], "relaxed_in": "PBE", "starting_structure": "a calculated one from the Materials Project"}, "values": {"bulk_modulus_in_GPa": 32, "shear_modulus_in_GPa": 20, "Young's_modulus_in_GPa": 50}, "notes_on_the_results": {"notes": ["Elastic constants in GPa (atoms relaxed under strains of about 1%): C₁₁ = 75.2, C₁₂ = 11.1, C₄₄ = 14.8.", "A polycrystal, by Hill's mean: bulk modulus 32.5 GPa, shear modulus 20.3 GPa, Young's modulus 50.4 GPa, Poisson's ratio 0.24."]}, "run_times": {"this_calculation": ["Our DFT code, PBE relaxation in a fixed cell for the elastic constants, 2 runs (2 atoms, 6×6×6 k-mesh, 1 step): 2 s each on 4 vCPUs."]}}